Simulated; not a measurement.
{"material": "amorphous SiO₂/largely crystalline HfO₂ with an oxide layer of Ta, at 3.6×10¹⁴ cations/cm²", "family": "thinner and thicker dipole layers between amorphous silica and largely crystalline hafnia", "design": {"dopant": "Ta", "codopant": null, "share": 50, "cations": 4}, "added_cations_1e14_per_cm2": {"Ta": 3.63}, "method": "Learned potentials made this structure. NEP89 quenched the two films, and PET-MAD relaxed them, and then, with every mass set to 25 u, melted the middle of the stack at 5000 K, held it at 3200 K for 4.5 ps, cooled it to 1400 K in 9 ps and then to 100 K, and relaxed it. r²SCAN at 500 eV (PAW, Γ point, dipole correction) then relaxed it for up to 12 steps, towards 0.12 eV/Å. Atoms tagged 0 stayed where the potentials put them, and those tagged 2 moved as one body. The undoped stacks' and crystalline oxides' values were calculated beforehand in the DFT code, with the same PAW files. A threshold shift is the vacuum step of a blank, which is the same stack with a layer of HfO₂, less this stack's. The blank's layer has as many cations as this one. What HSE06 adds to the blank is taken from a blank with eight. No cell was tested for whether bonds still join the silica to the hafnia.", "check_against_measurements": "At this dose the method failed its check. With La, Al and Y, mean shifts from the blank were 0.165 V off, where predicting no shift gives 0.166, though the three came out in the measured order. From the stack with no layer, which wasn't the check's zero, they were 0.05 V off. The measured values were interpolated or scaled from other doses, and the other elements and quantities are unchecked at this one. Measured with Ta alone, in other stacks: about +0.1 V from a cap of unknown dose (Sato et al., VLSI Symposium 2008).", "limits": "There is no silicon channel, gate metal or fixed charge, and the layer was put at the interface by hand. The potentials have no explicit long-range electrostatics. PET-MAD's energies favour large dipoles more than r²SCAN's do, so it probably exaggerates differences between layers. The slab's free faces can set its gap. The melt's height is fixed by an assumed volume for each oxide, which the added thickness mostly repeats.", "note": "This is one small glass. Its step scatters from glass to glass by 0.6 to 1.2 V, depending on the layer, so only the mean of many is a prediction. A state's shares are as the DFT code divides it among the atoms, and another division would give other shares.", "zero_of_the_shifts": "The blank only adds HfO₂ to HfO₂, which should shift nothing, yet its vacuum step lies 0.21 ± 0.05 V from that of the stack with no layer, for an unknown cause. So the zero of these shifts is unsure by about that much, and those from the blank were mostly more negative than the measured ones.", "threshold_shift_of_all_cells_V": {"mean": -0.264, "standard_error": 0.068, "cells": 128, "mean_from_the_stack_with_no_layer": -0.051}, "r2SCAN": {"vacuum_step_hafnia_less_silica_eV": -1.884, "slab_gap_eV": 4.137, "highest_filled_state_shares": {"O": 0.94, "Si": 0.02, "Hf": 0.01, "Ta": 0.03}, "lowest_empty_state_shares": {"O": 0.38, "Si": 0.01, "Hf": 0.07, "Ta": 0.54}, "threshold_shift_V": -0.591, "largest_force_left_eV_per_angstrom": 0.388, "dopants": {"Ta": {"effective_coordination_number": 4.89, "oxygen_bond_angstrom": 1.92, "share_of_its_oxygens_on_Si": 0.44, "share_of_its_oxygens_on_Hf": 0.38}}, "Si_O_Si_bridges": 44, "oxygens_on_one_Si": 8, "O_O_bonds": 0}, "structure_from_the_learned_potentials": {"cell_angstrom": [10.5, 10.5, 28.0], "elements": "O O O O O O Si Si Si O O O Si O Si Si Si Si O O O O O Si O O O Si O O Si O O O Si O O O Si O O Si O O O O O Si Si O Si O O O O O Si O O Si O Si O Si Si Si O O Si O O O O Hf Hf O Hf Hf O O Hf O O O Hf O O O O O O O Hf O Hf O O O O O Hf Hf O O O Hf Hf Hf O Hf O Hf O O O Hf O Hf O O O O O Hf O O O O O Hf O O Hf O Hf O O O Hf O O Hf Hf O O O Ta O O O O O O Ta Ta Ta O O", "tags": "11001100000011010001100001110101101101101100000100001011100001010101011112222112122221212122212121222122211211112112121221211112221211111111221211111111111111", "positions_angstrom": [[0.434, 5.477, 11.686], [2.984, 5.579, 10.664], [2.245, 6.961, 5.942], [9.739, 0.756, 5.155], [10.318, 1.15, 10.536], [7.133, 0.014, 10.141], [4.377, 3.445, 6.723], [8.325, 4.834, 6.504], [2.793, 5.748, 6.87], [3.972, 4.904, 6.091], [1.731, 2.239, 8.793], [9.006, 8.667, 5.483], [4.658, 9.02, 11.347], [3.919, 9.229, 12.753], [6.05, 4.673, 8.731], [7.341, 9.836, 11.61], [5.438, 9.182, 6.56], [8.047, 7.608, 6.28], [8.058, 1.578, 6.926], [2.011, 2.454, 11.258], [3.949, 7.896, 10.44], [2.16, 9.079, 7.693], [0.265, 2.458, 6.732], [9.608, 6.411, 8.515], [4.755, 3.789, 8.284], [6.831, 3.924, 9.967], [1.906, 7.156, 12.606], [10.356, 10.125, 11.103], [3.973, 8.956, 5.884], [8.661, 4.22, 11.842], [6.451, 1.424, 6.804], [6.312, 5.221, 12.308], [2.349, 4.402, 12.908], [10.213, 9.863, 7.362], [9.775, 4.798, 10.863], [10.421, 3.639, 9.954], [1.187, 9.284, 5.285], [5.469, 6.004, 9.451], [2.229, 2.755, 12.82], [9.506, 5.06, 7.616], [9.174, 6.017, 9.994], [1.988, 5.654, 11.946], [5.422, 9.258, 8.203], [1.712, 4.614, 7.342], [3.032, 2.526, 6.61], [6.487, 8.022, 6.153], [5.645, 2.652, 6.092], [3.935, 6.491, 9.68], [9.346, 2.083, 6.066], [3.34, 6.514, 8.183], [2.411, 8.58, 6.157], [6.914, 4.845, 7.35], [6.239, 8.624, 11.612], [8.411, 7.38, 7.889], [0.541, 9.316, 9.879], [8.925, 9.5, 11.561], [0.856, 2.332, 10.144], [0.404, 7.352, 8.286], [8.251, 6.157, 5.567], [1.647, 2.975, 7.364], [6.047, 0.08, 6.0], [0.844, 0.308, 13.925], [5.942, 1.275, 8.337], [7.09, 3.955, 11.577], [10.173, 9.781, 5.741], [5.76, 10.476, 9.262], [8.738, 3.546, 5.582], [4.616, 10.378, 10.42], [0.667, 8.96, 8.306], [9.219, 1.911, 17.907], [0.742, 10.073, 12.455], [3.59, 2.285, 13.526], [2.814, 4.425, 15.49], [2.296, 4.486, 21.312], [9.293, 4.48, 21.318], [0.544, 0.344, 21.021], [0.549, 7.069, 22.414], [7.569, 8.288, 18.717], [5.808, 9.503, 19.126], [7.547, 5.595, 21.034], [9.198, 0.316, 16.664], [7.547, 0.346, 21.028], [5.798, 5.926, 22.845], [0.528, 3.066, 20.83], [4.045, 1.816, 22.413], [5.526, 3.515, 14.481], [2.294, 0.676, 22.831], [2.274, 9.39, 19.116], [5.792, 3.114, 22.798], [0.19, 6.958, 17.014], [2.304, 8.369, 22.777], [4.063, 8.318, 20.825], [0.54, 1.818, 22.413], [9.295, 6.974, 19.175], [4.054, 7.071, 22.413], [9.335, 4.228, 19.239], [9.299, 8.366, 22.791], [5.244, 1.082, 15.455], [2.3, 5.929, 22.837], [2.287, 3.116, 22.78], [5.799, 9.731, 21.309], [0.416, 8.241, 18.674], [9.295, 0.671, 22.838], [4.048, 0.346, 21.019], [5.804, 8.368, 22.788], [7.661, 2.993, 18.692], [5.558, 0.108, 17.388], [5.798, 4.48, 21.321], [7.491, 9.794, 17.056], [4.236, 2.902, 18.758], [2.439, 3.932, 19.052], [5.969, 5.604, 17.429], [5.79, 0.671, 22.836], [1.312, 1.356, 18.42], [4.052, 6.285, 17.274], [7.543, 1.817, 22.42], [7.664, 6.894, 17.244], [9.294, 9.73, 21.311], [2.111, 6.919, 18.677], [9.302, 5.924, 22.842], [4.053, 3.067, 20.832], [0.376, 9.69, 17.158], [4.051, 5.593, 21.029], [2.256, 0.047, 17.297], [4.007, 9.226, 17.09], [5.838, 4.245, 19.187], [4.74, 3.616, 16.97], [9.286, 3.114, 22.796], [7.541, 3.064, 20.835], [2.297, 9.735, 21.305], [9.225, 9.513, 19.161], [0.545, 5.592, 21.028], [3.945, 7.897, 18.671], [3.891, 1.056, 18.162], [0.578, 3.072, 18.674], [7.662, 4.339, 17.246], [2.488, 1.666, 16.067], [4.195, 6.75, 13.764], [2.028, 5.871, 16.859], [5.818, 7.009, 18.907], [0.543, 8.317, 20.828], [7.551, 7.071, 22.42], [9.272, 5.684, 17.666], [7.553, 8.315, 20.83], [0.473, 4.442, 17.18], [10.05, 0.229, 14.865], [5.411, 5.363, 13.95], [6.739, 2.634, 12.4], [6.977, 0.148, 12.993], [7.898, 1.634, 15.268], [2.025, 9.865, 14.615], [2.259, 7.29, 15.466], [1.07, 1.911, 13.603], [2.773, 8.142, 13.912], [6.541, 1.652, 14.102], [3.747, 2.834, 15.426], [6.221, 1.705, 18.43], [6.319, 5.974, 15.353]]}, "structure_after_r2SCAN": {"cell_angstrom": [10.5, 10.5, 28.0], "elements": "O O O O O O Si Si Si O O O Si O Si Si Si Si O O O O O Si O O O Si O O Si O O O Si O O O Si O O Si O O O O O Si Si O Si O O O O O Si O O Si O Si O Si Si Si O O Si O O O O Hf Hf O Hf Hf O O Hf O O O Hf O O O O O O O Hf O Hf O O O O O Hf Hf O O O Hf Hf Hf O Hf O Hf O O O Hf O Hf O O O O O Hf O O O O O Hf O O Hf O Hf O O O Hf O O Hf Hf O O O Ta O O O O O O Ta Ta Ta O O", "tags": "11001100000011010001100001110101101101101100000100001011100001010101011112222112122221212122212121222122211211112112121221211112221211111111221211111111111111", "positions_angstrom": [[0.466, 5.764, 11.853], [2.954, 5.591, 10.68], [2.245, 6.961, 5.942], [9.739, 0.756, 5.155], [10.533, 1.161, 10.712], [7.347, -0.125, 9.964], [4.377, 3.445, 6.723], [8.325, 4.834, 6.504], [2.793, 5.748, 6.87], [3.972, 4.904, 6.091], [1.731, 2.239, 8.793], [9.006, 8.667, 5.483], [4.878, 8.974, 11.26], [4.246, 9.301, 12.691], [6.05, 4.673, 8.731], [7.573, 9.677, 11.428], [5.438, 9.182, 6.56], [8.047, 7.608, 6.28], [8.058, 1.578, 6.926], [2.325, 2.359, 11.231], [3.999, 7.896, 10.445], [2.16, 9.079, 7.693], [0.265, 2.458, 6.732], [9.608, 6.411, 8.515], [4.755, 3.789, 8.284], [6.948, 3.916, 9.872], [2.304, 7.008, 12.887], [10.591, 10.092, 11.151], [3.973, 8.956, 5.884], [8.673, 4.421, 11.896], [6.451, 1.424, 6.804], [6.131, 4.87, 12.217], [2.297, 4.304, 12.922], [10.213, 9.863, 7.362], [9.897, 4.924, 11.013], [10.677, 3.712, 10.279], [1.187, 9.284, 5.285], [5.457, 5.974, 9.479], [2.544, 2.693, 12.787], [9.506, 5.06, 7.616], [9.285, 6.024, 10.007], [2.054, 5.636, 12.037], [5.422, 9.258, 8.203], [1.712, 4.614, 7.342], [3.032, 2.526, 6.61], [6.487, 8.022, 6.153], [5.645, 2.652, 6.092], [3.929, 6.482, 9.69], [9.346, 2.083, 6.066], [3.34, 6.514, 8.183], [2.411, 8.58, 6.157], [6.914, 4.845, 7.35], [6.444, 8.484, 11.391], [8.411, 7.38, 7.889], [0.721, 9.36, 9.861], [9.166, 9.392, 11.46], [1.046, 2.343, 10.247], [0.404, 7.352, 8.286], [8.251, 6.157, 5.567], [1.647, 2.975, 7.364], [6.047, 0.08, 6.0], [1.316, 0.168, 13.939], [5.942, 1.275, 8.337], [7.197, 3.864, 11.484], [10.173, 9.781, 5.741], [5.891, 10.452, 9.224], [8.738, 3.546, 5.582], [4.825, 10.38, 10.434], [0.667, 8.96, 8.306], [10.118, 1.787, 17.814], [0.996, 9.943, 12.5], [4.016, 2.418, 13.385], [4.039, 4.621, 15.011], [3.228, 4.349, 21.126], [10.225, 4.343, 21.132], [1.476, 0.207, 20.835], [1.481, 6.932, 22.228], [8.439, 8.093, 18.514], [6.672, 9.372, 18.939], [8.479, 5.458, 20.848], [10.135, 0.005, 16.902], [8.479, 0.209, 20.842], [6.73, 5.789, 22.659], [1.46, 2.929, 20.644], [4.977, 1.679, 22.228], [6.269, 3.314, 14.363], [3.226, 0.539, 22.645], [3.234, 9.245, 18.94], [6.724, 2.977, 22.612], [1.124, 6.777, 16.861], [3.236, 8.232, 22.591], [4.995, 8.181, 20.639], [1.472, 1.681, 22.227], [10.184, 6.847, 18.957], [4.986, 6.934, 22.227], [10.263, 4.115, 19.035], [10.231, 8.23, 22.605], [5.756, 0.975, 15.299], [3.232, 5.792, 22.651], [3.219, 2.979, 22.594], [6.731, 9.594, 21.123], [1.386, 8.035, 18.515], [10.227, 0.534, 22.652], [4.98, 0.209, 20.833], [6.736, 8.231, 22.602], [8.557, 2.883, 18.513], [6.468, -0.016, 17.169], [6.73, 4.343, 21.135], [8.341, 9.576, 16.944], [5.14, 2.753, 18.588], [3.343, 3.796, 18.895], [6.867, 5.461, 17.215], [6.722, 0.534, 22.65], [2.174, 1.154, 18.329], [4.962, 6.178, 17.198], [8.475, 1.68, 22.234], [8.572, 6.72, 17.007], [10.226, 9.593, 21.125], [3.034, 6.764, 18.559], [10.234, 5.787, 22.656], [4.985, 2.93, 20.646], [1.37, 9.454, 17.056], [4.983, 5.456, 20.843], [3.17, -0.051, 17.116], [4.932, 9.124, 16.899], [6.751, 4.101, 18.991], [5.425, 3.544, 16.818], [10.218, 2.977, 22.61], [8.473, 2.927, 20.649], [3.229, 9.598, 21.119], [10.129, 9.422, 18.893], [1.477, 5.455, 20.842], [4.892, 7.815, 18.498], [4.792, 0.915, 17.991], [1.505, 2.916, 18.487], [8.559, 4.182, 17.041], [3.178, 1.731, 16.02], [4.898, 6.961, 13.65], [2.977, 5.755, 16.76], [6.764, 6.869, 18.733], [1.475, 8.18, 20.642], [8.483, 6.934, 22.234], [10.188, 5.524, 17.449], [8.485, 8.178, 20.644], [1.451, 4.283, 16.976], [10.64, 0.064, 15.015], [5.64, 5.277, 14.001], [7.181, 2.397, 12.109], [7.251, -0.068, 12.831], [8.435, 1.477, 15.025], [2.584, 9.844, 14.61], [3.194, 7.361, 15.602], [1.532, 1.758, 13.638], [3.367, 8.103, 13.916], [7.092, 1.52, 13.888], [4.556, 2.66, 15.234], [7.126, 1.593, 18.184], [6.915, 5.789, 15.176]]}, "run_times": ["melt and quench of 2 cells with the learned potential PET-MAD, 64 runs (158 atoms): 1,997 to 5,531 s each on 4 vCPUs (AMD EPYC, Intel Xeon).", "r²SCAN relaxation, 128 runs (158 atoms): 118 to 1,079 s each on 16 vCPUs (AMD EPYC, Intel Xeon).", "HSE06 single point, 4 runs (158 atoms): 459 to 984 s each on 16 vCPUs (AMD EPYC, Intel Xeon)."]}